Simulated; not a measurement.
{"material": "Cu₉Ga₄ with Pt on 11 of 36 Cu sites and Sb on 2 of 16 Ga sites", "family": "alloyed compounds of solder joints and wire bonds", "design": {"compound": "Cu9Ga4", "pad_additive": "Pt", "pad_percent": 30, "solder_additive": "Sb", "solder_percent": 10}, "formula": "Cu25Pt11Ga14Sb2", "started_from": "a structure of the plain compound from a list of calculated crystals, which a learned potential may have relaxed", "space_group_of_that_start": "P-43m", "method": "r²SCAN, at 0 K, with the cell and atoms relaxed and without spin–orbit coupling", "check_against_measurements": {"summary": "For plain compounds the change of volume passed its check against diffraction, where differences between two missed by 1.6 percentage points (root mean square, 106 crystals), or 2.1 for those of Fe and Co (19). So did an additive's effect on it in alloys without Fe or Co, missing by 0.8 in 10 series. The heat was compared with calorimetry on 52 crystals, and on 11 additions, whose effects it missed by 3.7 kJ for each mole of atoms, against a bar of 2.5, and the energy above rivals is unchecked.", "properties": {"change of volume": {"bar": "missed, with an error in an additive's effect of 1.01 percentage points in alloys with Fe or Co, the only ones that missed, against a bar of 1 and 1.7 for predicting no change", "least_change_taken_as_resolved": "2.2 percentage points"}, "heat of reaction": {"bar": "missed, with an error in a change of 11 kJ for each mole of atoms, against a bar of 8 and 27 for predicting no change", "least_change_taken_as_resolved": "11.1 kJ/mol of atoms"}}}, "warnings": "The compound is in the lowest of the ordered structures that were tried, which isn't always the one that is known, and it may form only when hot or under pressure. Most measured compounds of Cu, Ni, Fe and Co give out more heat than is calculated, so a positive heat needn't mean that one doesn't form. The rivals are the elements and a list of binary compounds, calculated in the same way, with no solid solutions or ternary compounds. Phonons aren't tested.", "volume_change_on_forming_from_the_solid_elements_percent": -9.24, "heat_of_formation_kJ_per_mole_of_atoms": -27.23, "energy_above_its_rivals_kJ_per_mole_of_atoms": 4.79, "rivals_lowest_mixture_by_shares_of_the_atoms": {"Cu": 0.481, "PtGa": 0.231, "PtGa2": 0.231, "PtSb2": 0.058}, "largest_move_of_an_atom_on_relaxing_angstrom": 0.6, "largest_strain_of_the_cells_shape_percent": 1.3, "passes_the_test_of_stability": true, "test_of_stability": "On relaxing, no atom moves by over 0.6 Å and the cell's shape strains by at most 12%. The crystal also lies at most 5 kJ for each mole of atoms above its rivals, or, if the compound without additives already lies above its own rivals, at most 5 kJ more than that.", "volume_cubic_angstrom_per_atom": 13.72, "density_g_per_cm3": 11.531, "structure_before_relaxing": {"cell_angstrom": [[8.9392, 0.0, 0.0], [0.0, 8.9392, 0.0], [0.0, 0.0, 8.9392]], "symbols": ["Ga", "Ga", "Ga", "Ga", "Ga", "Ga", "Ga", "Ga", "Ga", "Ga", "Ga", "Ga", "Ga", "Ga", "Sb", "Sb", "Cu", "Cu", "Cu", "Pt", "Cu", "Cu", "Cu", "Cu", "Cu", "Pt", "Pt", "Pt", "Pt", "Cu", "Cu", "Pt", "Pt", "Pt", "Cu", "Cu", "Cu", "Cu", "Cu", "Cu", "Pt", "Cu", "Pt", "Cu", "Cu", "Cu", "Cu", "Pt", "Cu", "Cu", "Cu", "Cu"], "fractional_positions": [[0.87007, 0.87007, 0.12993], [0.87007, 0.12993, 0.87007], [0.12993, 0.87007, 0.87007], [0.12993, 0.12993, 0.12993], [0.46787, 0.19017, 0.80983], [0.19017, 0.19017, 0.53213], [0.19017, 0.46787, 0.80983], [0.46787, 0.80983, 0.19017], [0.19017, 0.80983, 0.46787], [0.19017, 0.53213, 0.19017], [0.53213, 0.19017, 0.19017], [0.80983, 0.19017, 0.46787], [0.80983, 0.46787, 0.19017], [0.53213, 0.80983, 0.80983], [0.80983, 0.80983, 0.53213], [0.80983, 0.53213, 0.80983], [0.16699, 0.16699, 0.83301], [0.16699, 0.83301, 0.16699], [0.83301, 0.16699, 0.16699], [0.83301, 0.83301, 0.83301], [0.39594, 0.39594, 0.60406], [0.39594, 0.60406, 0.39594], [0.60406, 0.39594, 0.39594], [0.60406, 0.60406, 0.60406], [0.67513, 0.67513, 0.32487], [0.67513, 0.32487, 0.67513], [0.32487, 0.67513, 0.67513], [0.32487, 0.32487, 0.32487], [0.0, 0.0, 0.35518], [-0.0, 0.64482, 0.0], [0.64482, 0.0, 0.0], [0.0, 0.0, 0.64482], [0.0, 0.35518, 0.0], [0.35518, 0.0, 0.0], [0.5, 0.5, 0.85349], [0.5, 0.14651, 0.5], [0.14651, 0.5, 0.5], [0.5, 0.5, 0.14651], [0.5, 0.85349, 0.5], [0.85349, 0.5, 0.5], [0.9756, 0.67946, 0.32054], [0.67946, 0.67946, 0.0244], [0.67946, 0.9756, 0.32054], [0.9756, 0.32054, 0.67946], [0.67946, 0.32054, 0.9756], [0.67946, 0.0244, 0.67946], [0.0244, 0.67946, 0.67946], [0.32054, 0.67946, 0.9756], [0.32054, 0.9756, 0.67946], [0.0244, 0.32054, 0.32054], [0.32054, 0.32054, 0.0244], [0.32054, 0.0244, 0.32054]]}, "structure_after_relaxing": {"cell_angstrom": [[8.8909, -0.017, -0.0811], [-0.0168, 8.9223, -0.0547], [-0.0814, -0.0547, 8.9947]], "symbols": ["Ga", "Ga", "Ga", "Ga", "Ga", "Ga", "Ga", "Ga", "Ga", "Ga", "Ga", "Ga", "Ga", "Ga", "Sb", "Sb", "Cu", "Cu", "Cu", "Pt", "Cu", "Cu", "Cu", "Cu", "Cu", "Pt", "Pt", "Pt", "Pt", "Cu", "Cu", "Pt", "Pt", "Pt", "Cu", "Cu", "Cu", "Cu", "Cu", "Cu", "Pt", "Cu", "Pt", "Cu", "Cu", "Cu", "Cu", "Pt", "Cu", "Cu", "Cu", "Cu"], "fractional_positions": [[0.86762, 0.88023, 0.13911], [0.86698, 0.13436, 0.84728], [0.1401, 0.85044, 0.8668], [0.14509, 0.15181, 0.12993], [0.46048, 0.20987, 0.82167], [0.20657, 0.18052, 0.5297], [0.19025, 0.46224, 0.79324], [0.45856, 0.7932, 0.18946], [0.20011, 0.81831, 0.45808], [0.17383, 0.52682, 0.20281], [0.52731, 0.20235, 0.16776], [0.80166, 0.18555, 0.4509], [0.81268, 0.4632, 0.20087], [0.51921, 0.79873, 0.84762], [0.78756, 0.83701, 0.53475], [0.8255, 0.53813, 0.80575], [0.17682, 0.17929, 0.82834], [0.16667, 0.84124, 0.16354], [0.83342, 0.1753, 0.16193], [0.84102, 0.84586, 0.85724], [0.39914, 0.39163, 0.60444], [0.39798, 0.59588, 0.39716], [0.60172, 0.39075, 0.39737], [0.59919, 0.59705, 0.5998], [0.66598, 0.66485, 0.32628], [0.68484, 0.30206, 0.67696], [0.32106, 0.68232, 0.6731], [0.32174, 0.31853, 0.31713], [0.02113, 0.0211, 0.33987], [-0.00547, 0.65267, 0.03002], [0.64962, 0.0199, -0.00395], [0.03302, -0.00823, 0.64901], [-0.00067, 0.35454, -0.0065], [0.35257, 0.00583, 0.00036], [0.50985, 0.49954, 0.85383], [0.49592, 0.14131, 0.50521], [0.14954, 0.48756, 0.50627], [0.51571, 0.49335, 0.15068], [0.48436, 0.84924, 0.49262], [0.85008, 0.4833, 0.49499], [0.9735, 0.68396, 0.32894], [0.68755, 0.6732, 0.04053], [0.65264, 0.98277, 0.29416], [0.98922, 0.30091, 0.65513], [0.68743, 0.32516, 0.98008], [0.62511, 0.01046, 0.71445], [0.02223, 0.68725, 0.64233], [0.30388, 0.65236, 0.99123], [0.33864, 0.98306, 0.69295], [0.01794, 0.31858, 0.33269], [0.31543, 0.34624, 0.01641], [0.33767, 0.01849, 0.30966]]}, "additives_sites": "One ordered arrangement, the lowest that the learned potential PET-MAD found on relaxing candidates. It also gave the starting volume.", "run_times": ["search of arrangements with the learned potential PET-MAD (52 atoms): 849 s on 16 vCPUs (AMD EPYC).", "r²SCAN relaxation of the cell (52 atoms): 4,829 s on 16 vCPUs (AMD EPYC).", "r²SCAN relaxation of the cell, 2 runs (52 atoms): 5,194 to 5,331 s each on 60 vCPUs (Intel Xeon).", "r²SCAN bands in the DFT code (52 atoms): 327 s on 60 vCPUs (Intel Xeon)."]}